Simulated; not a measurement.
{"material": "amorphous Si₆₉Y₂₆Al₅ oxynitride with 40% N", "family": "silicate glasses and oxynitrides", "design": {"base": "Si", "second": "Y", "second_percent": 26, "third": "Al", "third_percent": 5, "fourth": null, "fourth_percent": 0, "nitrogen": 40}, "nominal_atomic_percent": {"Al": 1.97, "N": 24.24, "O": 36.35, "Si": 27.19, "Y": 10.25}, "method": "One cell of this glass, which learned potentials quenched from the melt and DFT then relaxed. One cell's values scatter about the glass's. Springs kept the hot anions from pairing. So fast a quench leaves more disorder than a real glass has, and the composition may really crystallise or unmix. VASP then calculated the cells in r²SCAN+rVV10 at one k-point, without spin. A cell counts as relaxed if no force is over 0.15 eV/Å. A learned potential proposes how the ions follow a strain or a field, and directions in which it slides are pinned. That can leave one cell's modulus a fifth too high. The moduli are Voigt's averages, an upper bound. Neighbours are counted within 1.32 times the cation's usual distance to its three nearest anions, and their means are over the cations. The mean bond length averages each kind of bond's median. The formation energy is from the elements' crystals and molecules, whose runs had their own cutoff and k-meshes, with no correction. The electrons' responses are plain r²SCAN's. The spectrum is of independent electrons on a finer mesh, with the empty bands raised by HSE06's shift. Tauc's line is fitted where α is 30,000 to 200,000 per cm, and no gap is given where it ends well below the cells' lowest transitions. The index is at 633 nm, from ε∞ in a finite field, with that spectrum's dispersion.", "check_against_measurements": {"summary": "Against measurements on dense films and bulk glasses of oxides and oxynitrides, this method's mean error, and its root-mean-square error in a change, were: density 1% low and 5% (45 cases); Young's modulus 18% low and 21% (29 cases); index 1% high and 3% (34 cases); dielectric constant κ 3% low and 37% (76 cases); Tauc gap 13% low and 23% (31 cases, and 1 with no value). Over amorphous materials of all sorts, they were 1% high and 2% for 50 bond lengths, and 1% high and 13% for 53 coordination numbers. No formation energy or thermal conductivity was compared.", "properties": {"density": {"bar": "met", "least_change_taken_as_resolved": "12%"}, "Young's modulus": {"bar": "missed, with an error in a change of 21% (23% among films), against a bar of 11% and 64% for predicting no change", "least_change_taken_as_resolved": "26%"}, "refractive index": {"bar": "missed, with an error in a change of 4.1% among films, against a bar of 3.5% and 19% for predicting no change", "least_change_taken_as_resolved": "7%"}, "dielectric constant κ": {"bar": "missed, with an error in a change of 37% (45% among films), against a bar of 15% and 90% for predicting no change", "least_change_taken_as_resolved": "57%"}, "Tauc gap": {"bar": "missed, with an error in a change of 23%, against a bar of 9% and 39% for predicting no change", "least_change_taken_as_resolved": "26%"}, "mean bond length": {"bar": "missed, with an error in a change of 2.7% among films, against a bar of 2% and 22% for predicting no change", "least_change_taken_as_resolved": "4%"}, "mean coordination number": {"bar": "missed, with an error in a change of 13% (15% among films), against a bar of 10% and 69% for predicting no change", "least_change_taken_as_resolved": "17%"}}}, "atoms_in_the_cell": {"Al": 2, "N": 25, "O": 38, "Si": 28, "Y": 11}, "density_g_per_cm3": 3.548, "youngs_modulus_gpa": 118.779, "mean_coordination": 4.61, "mean_bond_length_angstrom": 1.942, "formation_energy_ev_per_atom": -2.412, "bulk_modulus_gpa": 87.127, "shear_modulus_gpa": 46.661, "failures": [], "structure_from_the_learned_potential": {"cubic_cell_side_angstrom": 10.914, "positions_angstrom": {"Al": [[10.583, 8.511, 10.206], [5.903, 9.172, 1.413]], "N": [[9.508, 8.86, 6.092], [2.774, 8.801, 8.377], [0.273, 7.147, 2.094], [7.066, 9.623, 0.058], [8.629, 7.843, 3.762], [8.75, 0.709, 1.368], [0.133, 1.918, 0.14], [5.811, 4.321, 6.143], [1.822, 4.566, 3.222], [3.725, 3.044, 7.421], [8.378, 0.128, 7.69], [8.155, 6.206, 5.88], [4.197, 6.819, 9.977], [1.27, 6.96, 9.028], [0.141, 9.222, 3.817], [3.466, 3.058, 4.673], [4.097, 0.517, 8.543], [8.32, 2.007, 9.833], [8.169, 8.092, 8.278], [2.87, 6.694, 1.556], [7.853, 2.883, 7.194], [8.359, 2.289, 3.778], [2.447, 7.046, 4.383], [10.346, 2.274, 7.497], [8.74, 10.662, 4.178]], "O": [[4.365, 5.335, 3.212], [7.194, 5.558, 8.288], [4.336, 9.455, 6.363], [2.224, 2.572, 9.327], [9.301, 9.009, 1.628], [5.617, 7.429, 1.138], [4.903, 1.61, 2.835], [5.91, 3.632, 9.034], [9.622, 4.64, 3.302], [5.442, 9.37, 8.76], [5.31, 7.657, 4.514], [9.645, 9.997, 10.313], [5.253, 1.631, 5.467], [2.338, 9.233, 2.362], [2.934, 1.403, 1.3], [10.179, 5.531, 7.817], [6.001, 7.428, 7.005], [4.827, 4.832, 0.579], [10.74, 9.128, 8.38], [1.109, 8.908, 0.264], [1.9, 1.034, 7.14], [0.186, 4.465, 10.017], [6.611, 9.64, 2.88], [2.08, 3.947, 0.496], [1.549, 4.964, 5.891], [1.264, 7.912, 6.402], [8.882, 3.351, 1.161], [0.095, 0.169, 5.753], [10.621, 6.431, 5.087], [7.008, 4.388, 2.527], [9.951, 6.834, 10.258], [6.823, 9.507, 5.443], [3.085, 0.311, 4.241], [10.812, 1.113, 2.98], [3.354, 5.978, 7.744], [5.446, 1.794, 0.367], [0.758, 2.713, 5.276], [4.607, 10.278, 1.085]], "Si": [[1.307, 6.542, 5.461], [4.071, 9.842, 8.016], [1.895, 3.791, 4.751], [1.671, 7.991, 1.543], [3.034, 7.119, 8.823], [9.209, 0.997, 3.037], [4.577, 3.195, 6.041], [10.099, 8.225, 2.815], [3.02, 1.71, 8.101], [2.88, 6.016, 3.185], [1.102, 3.098, 10.399], [9.037, 9.41, 7.673], [5.565, 8.486, 5.839], [10.817, 5.898, 9.225], [8.44, 3.671, 2.819], [8.851, 1.785, 8.174], [10.139, 9.993, 4.963], [4.099, 1.486, 4.281], [9.365, 1.922, 0.272], [4.342, 6.465, 0.685], [0.519, 1.555, 6.481], [4.471, 0.906, 1.364], [9.258, 7.331, 5.29], [7.664, 9.303, 4.002], [8.591, 10.069, 0.616], [1.187, 8.325, 7.968], [6.694, 4.065, 7.621], [7.55, 6.848, 7.307]], "Y": [[9.801, 4.229, 6.222], [3.561, 3.562, 2.034], [6.435, 7.784, 9.722], [0.163, 4.999, 1.7], [6.287, 0.377, 9.553], [2.32, 9.267, 4.563], [7.448, 1.182, 5.602], [1.106, 0.147, 1.52], [3.817, 4.436, 9.164], [6.259, 5.714, 4.321], [6.75, 3.551, 0.19]]}}, "structure_relaxed_by_dft": {"cubic_cell_side_angstrom": 10.912, "positions_angstrom": {"Al": [[10.542, 8.524, 10.225], [5.897, 9.178, 1.415]], "N": [[9.494, 8.855, 6.09], [2.767, 8.809, 8.391], [0.265, 7.13, 2.1], [7.053, 9.635, 0.052], [8.619, 7.85, 3.76], [8.762, 0.709, 1.379], [0.145, 1.924, 0.155], [5.826, 4.323, 6.135], [1.827, 4.56, 3.223], [3.724, 3.06, 7.413], [8.376, 0.127, 7.697], [8.153, 6.2, 5.888], [4.199, 6.826, 9.98], [1.281, 6.941, 9.015], [0.126, 9.223, 3.796], [3.47, 3.065, 4.668], [4.11, 0.53, 8.535], [8.343, 2.024, 9.839], [8.168, 8.083, 8.282], [2.864, 6.683, 1.559], [7.852, 2.87, 7.204], [8.351, 2.289, 3.787], [2.447, 7.042, 4.395], [10.351, 2.269, 7.479], [8.742, 10.664, 4.185]], "O": [[4.371, 5.345, 3.22], [7.181, 5.553, 8.296], [4.318, 9.453, 6.359], [2.221, 2.564, 9.311], [9.307, 8.982, 1.584], [5.618, 7.434, 1.146], [4.9, 1.609, 2.833], [5.913, 3.617, 9.038], [9.616, 4.646, 3.334], [5.443, 9.373, 8.742], [5.32, 7.675, 4.496], [9.623, 10.023, 10.3], [5.247, 1.621, 5.476], [2.331, 9.218, 2.362], [2.927, 1.412, 1.298], [10.175, 5.508, 7.822], [5.996, 7.434, 6.999], [4.839, 4.842, 0.585], [10.732, 9.12, 8.388], [1.089, 8.893, 0.262], [1.918, 1.026, 7.121], [0.195, 4.463, 10.031], [6.626, 9.662, 2.869], [2.111, 3.944, 0.481], [1.523, 4.954, 5.894], [1.253, 7.917, 6.411], [8.902, 3.351, 1.184], [0.118, 0.139, 5.761], [10.617, 6.433, 5.098], [7.007, 4.394, 2.525], [9.958, 6.829, 10.258], [6.809, 9.53, 5.447], [3.065, 0.324, 4.223], [10.816, 1.129, 2.994], [3.384, 5.976, 7.732], [5.446, 1.787, 0.358], [0.771, 2.692, 5.259], [4.581, 10.265, 1.111]], "Si": [[1.305, 6.544, 5.473], [4.062, 9.849, 8.013], [1.894, 3.789, 4.752], [1.66, 7.975, 1.54], [3.045, 7.118, 8.814], [9.208, 1.005, 3.049], [4.582, 3.21, 6.036], [10.086, 8.218, 2.801], [3.026, 1.719, 8.085], [2.877, 6.015, 3.191], [1.116, 3.091, 10.398], [9.036, 9.4, 7.675], [5.555, 8.496, 5.837], [10.825, 5.889, 9.224], [8.438, 3.671, 2.833], [8.866, 1.789, 8.178], [10.138, 9.983, 4.964], [4.093, 1.49, 4.283], [9.378, 1.922, 0.282], [4.345, 6.471, 0.691], [0.529, 1.542, 6.471], [4.466, 0.903, 1.357], [9.247, 7.328, 5.288], [7.659, 9.311, 4.007], [8.579, 10.079, 0.618], [1.186, 8.321, 7.983], [6.695, 4.056, 7.622], [7.541, 6.84, 7.313]], "Y": [[9.816, 4.236, 6.193], [3.587, 3.563, 2.028], [6.421, 7.795, 9.72], [0.158, 4.983, 1.703], [6.306, 0.388, 9.503], [2.304, 9.273, 4.55], [7.438, 1.169, 5.624], [1.106, 0.151, 1.532], [3.82, 4.435, 9.173], [6.262, 5.725, 4.308], [6.764, 3.549, 0.184]]}}, "run_times": ["melt and quench on the learned potential PET-MAD-S 1.6 (with VASP's single points, to correct its pressure), 6 runs (99 to 104 atoms): 3,087 to 15,024 s each on 4 vCPUs (AMD EPYC, Intel Xeon).", "r²SCAN+rVV10 relaxation in VASP, 6 runs (99 to 104 atoms): 225 to 2,079 s each on 16 vCPUs (AMD EPYC, Intel Xeon).", "r²SCAN response to a field in VASP, 4 runs (99 atoms): 651 to 1,772 s each on 16 vCPUs (AMD EPYC).", "r²SCAN+rVV10 force constants in VASP, 4 runs (99 atoms): 480 to 721 s each on 16 vCPUs (AMD EPYC).", "r²SCAN+rVV10 elastic constants in VASP, 6 runs (99 to 104 atoms): 712 to 1,009 s each on 16 vCPUs (AMD EPYC).", "HSE06 levels in VASP, 4 runs (99 atoms): 113 to 203 s each on 16 vCPUs (AMD EPYC, Intel Xeon).", "r²SCAN optical spectrum in VASP, 4 runs (99 atoms): 406 to 826 s each on 16 vCPUs (AMD EPYC, Intel Xeon)."]}